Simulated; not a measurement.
{"formula": "Fe4Al3Si", "space_group": "P4/mmm", "property": "plasma frequency and Fermi velocity", "method": {"name": "r²SCAN", "program": "The DFT code and BoltzTraP2 26.3.1", "known_error": "In our tests on 28 metals, its plasma frequencies missed the measured ones by 13% in the median and were mostly too high, most of all in the magnets Fe and FeSn, at 1.7 and 2.6 times the measured."}, "notes": ["BoltzTraP2 interpolated the bands from 765 irreducible k-points. The sums over the Fermi surface are at 300 K, without spin–orbit coupling. The plasma frequency is Drude's, unscreened. All electrons are taken to have one mean free path λ, which isn't calculated. Correlations that make electrons heavier are left out.", "These are the figures of the magnetic order that is given, and can change much with that order.", "The remaining notes are on the crystal's structure and ground state.", "r²SCAN puts the magnetic metals Cr, Fe and Co too low in energy beside many of their compounds, so one that has been made can seem unstable, most of all where that element is among its competing phases.", "r²SCAN can give a metal moments that are too large, or that the real one lacks, and can choose the wrong order."], "values": {"plasma_frequency_eV": 2.85, "rms_fermi_velocity_1e5_m_per_s": 3.17, "resistivity_times_mean_free_path_1e-16_ohm_m2": 20.8, "lowest_plasma_frequency_eV": 1.7, "highest_plasma_frequency_eV": 3.28, "resistivity_times_mean_free_path_along_best_axis_1e-16_ohm_m2": 15.4, "resistivity_times_mean_free_path_along_worst_axis_1e-16_ohm_m2": 68.4}, "structure": {"cell": {"a": 2.743, "c": 12.611}, "sites": [["Fe", "2g", 0, 0, 0.1407], ["Fe", "2g", 0, 0, 0.3947], ["Al", "1c", 0.5, 0.5, 0], ["Al", "2h", 0.5, 0.5, 0.2784], ["Si", "1d", 0.5, 0.5, 0.5]], "relaxed_in": "r²SCAN", "starting_structure": "a calculated one from the Alexandria database"}, "ground_state": {"method": "r²SCAN", "program": "dft", "energy_above_hull_meV_per_atom": 30, "magnetic_order": "antiferromagnetic"}, "notes_on_the_results": {"notes": ["The plasma frequency is 3.28 eV in the ab plane and 1.70 along c, with a root mean square of 2.85.", "The resistivity times λ is 15.4 × 10⁻¹⁶ Ω m² in the ab plane and 68.4 along c, with a harmonic mean of 20.8."]}, "run_times": {"this_property": ["r²SCAN single point with band energies, 8 runs (16 atoms, 450 k-points, spin-polarised): from 14 s (bands at 64 k-points) to 36 s (bands at 383 k-points) on 16 vCPUs (AMD EPYC), summing to 3.9 min.", "BoltzTraP2, band interpolation and Boltzmann transport, 4 runs (16 atoms, 26 bands): from 7 s (64 irreducible k-points) to 10 s (765 irreducible k-points) on 4 vCPUs (Intel Xeon), summing to 31 s.", "Together these used 65 vCPU-minutes."]}}